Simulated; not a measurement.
{"formula": "Ba3U2VO9", "space_group": "P-3m1", "property": "band gap", "method": {"name": "HSE06, without phonons or spin–orbit coupling", "program": "dft", "known_error": "We have no test on such magnets, and in our tests on four magnetic dioxides of actinides HSE06 missed the measured gap by 0.3 eV on average."}, "notes": ["Whether the gap is direct is judged in the zone of the magnetic cell, which is twice as large as the crystal's primitive cell and folds its bands.", "HSE06 can hold up moments and open a false gap in a compound that is really a metal, as many with one d electron or a mixed valence are.", "Spin–orbit coupling, which is left out, splits a partly filled f shell, and may change this gap markedly.", "The remaining notes are on the crystal's structure and ground state.", "The ground state's moments on uranium are the spins alone, without the orbital moments that spin–orbit coupling brings. The real moments on uranium, and their order, may be quite different, or they may vanish.", "r²SCAN+U can choose the wrong magnetic order, or give one to a crystal that really has none."], "structure": {"cell": {"a": 6.039, "c": 7.461}, "sites": [["Ba", "1a", 0, 0, 0], ["Ba", "2d", "1/3", "2/3", 0.3484], ["U", "2d", "1/3", "2/3", 0.8214], ["V", "1b", 0, 0, 0.5], ["O", "3e", 0.5, 0, 0], ["O", "6i", 0.1659, 0.8341, 0.6649]], "relaxed_in": "r²SCAN+U (U = 1 eV on uranium and 1 eV on V)", "starting_structure": "a calculated one from the Alexandria database"}, "values": {"band_gap_eV": 1.67, "gap_type": "indirect", "least_direct_gap_eV": 1.85, "band_gap_with_spin_orbit_eV": null, "sizes_of_the_largest_moments_within_atomic_spheres_μB": {"V": 2.13, "U": 0.91}}, "ground_state": {"method": "r²SCAN+U", "program": "dft", "energy_above_hull_meV_per_atom": 7, "band_gap_eV": 0.96, "band_gap_with_spin_orbit_eV": 0.72, "magnetic_order": "antiferromagnetic"}, "notes_on_the_results": {"notes": ["HSE06 with spin–orbit coupling isn't set up here for magnets. The change that the coupling makes in r²SCAN+U would leave a gap of 1.43 eV, but what it does to this partly filled shell there needn't hold in HSE06."]}, "run_times": {"this_property": ["HSE06 single point with band energies, 2 runs (30 atoms, 36 k-points, bands at 3 k-points, spin-polarised): 8.5 to 8.9 min each on 32 vCPUs (Intel Xeon).", "PBEsol+U single point, 2 runs (30 atoms, 9 k-points, spin-polarised): 21 to 26 s each on 4 vCPUs (Intel Xeon).", "PBEsol+U search for the lowest filling of the orbitals (30 atoms, 9 k-points, spin-polarised, light settings): 74 s on 4 vCPUs (Intel Xeon).", "Together these used 9.4 vCPU-hours."]}}